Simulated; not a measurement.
{"formula": "Mg2Ge", "space_group": "Fm-3m", "property": "the elastic constants, and the bulk, shear and Young's moduli", "method": {"name": "small strains, starting from the crystal as relaxed in r²SCAN+D3", "program": "our DFT code", "run_in": "r²SCAN+D3", "as_run": ["Our DFT code strained the relaxed crystal, in r²SCAN+D3."], "in_general": "The cell is strained slightly along each independent direction, its atoms are relaxed, and the elastic constants are read from the stresses, in the ground state's own method and magnetic order. The moduli are Hill's means for a dense polycrystal at 0 K. They say how a perfect crystal gives at first, and nothing of when it yields or breaks. Our DFT code, VASP or ABINIT gives the forces and stresses, and our own scripts fit the constants to them. Outside our DFT code they also relax the atoms, and they correct VASP's stress for its cutoff."}, "notes": ["Our DFT code strained the relaxed crystal, in r²SCAN+D3."], "structure": {"cell": {"a": 6.326}, "sites": [["Mg", "8c", 0.25, 0.25, 0.25], ["Ge", "4a", 0, 0, 0]], "relaxed_in": "r²SCAN+D3", "starting_structure": "a measured one from the Crystallography Open Database"}, "values": {"bulk_modulus_in_GPa": 58, "shear_modulus_in_GPa": 52, "Young's_modulus_in_GPa": 120}, "notes_on_the_results": {"notes": ["Elastic constants in GPa (atoms relaxed under strains of about 1%): C₁₁ = 128, C₁₂ = 23.0, C₄₄ = 51.1.", "A polycrystal, by Hill's mean: bulk modulus 58.2 GPa, shear modulus 51.7 GPa, Young's modulus 120 GPa, Poisson's ratio 0.16."]}, "run_times": {"this_calculation": ["Our DFT code, r²SCAN+D3 relaxation in a fixed cell for the elastic constants, 2 runs (3 atoms, 9×9×9 k-mesh, 3 steps): 15 to 20 s each on 4 vCPUs (Intel Xeon)."]}}